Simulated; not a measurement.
{"property": "core-level binding energies and their shifts (XPS)", "surface": "bare W(110)", "species": "AlEt3 (triethylaluminium), adsorbed whole. Its Al is bonded to 3 W of the surface; 3 of its C are each bonded to 1 W of the surface; 1 of its H is bonded to 1 W of the surface.", "structure_from": "r²SCAN+rVV10 in our DFT code relaxed it, after a search with a learned potential. It's the lowest structure found in which the adsorbate stays whole, but the search also met a lower product of a reaction. In that functional it lies at -2.73 eV from the clean slab and the free adsorbate.", "series": ["Core levels after adsorption of compounds of Al on bare W(110), changing the ligands", "Core levels after adsorption of AlEt3 on the close-packed faces of bare metals, changing the metal", "Core levels after adsorption of AlEt3 on the metals, nitrides and oxides that meet in selective deposition, changing the surface"], "slab": "The slab was cut from the bulk crystal, with 4 atomic layers. The lowest 2 are held at the bulk's places. Here its cell has 64 W, Al, 6 C and 15 H in all, on 1.13 nm², which makes 0.88 of the added species per nm².", "definition": "A binding energy is the energy that takes one electron out of that atom's core shell, with the other electrons relaxed and the nuclei held, as in the main line of an X-ray photoelectron spectrum (XPS). It counts from the Fermi level. For a shift from a gas, the clean face's work function is added. A shift is this line less the other, so that a positive one is a higher binding energy. Its initial-state part is the change in the depth of the shell's Kohn–Sham level without a hole, and its final-state part is the rest, which is negative where the hole is better screened. Satellites, multiplets and vibrations are left out.", "method": "Plane-wave PAW DFT in VASP 6.6.1, in r²SCAN, RPBE and PBEsol, all on that one structure, with a cutoff of 450 eV, real-space projectors, Gaussian smearing of 0.15 eV, a Γ-centred 3×3 mesh, and the Coulomb kernel cut off across the vacuum. The PAW files are W_sv_GW, Al_GW, C and H. Each energy is the difference of two self-consistent total energies, with and without the hole (ΔSCF). The hole is spherical and has no spin, and the rest of the core is frozen. The runs have no spin. The electron goes to the Fermi level. Our own classical correction, for a charge and its mirror image with the calculated dipole, takes out the repulsion of the hole's periodic images. Charges are Bader's, from critic2, and count the hole's own. They're only a rough guide to a shift, since a hole makes its atom's basin swell, and the border between two atoms of one element moves easily. So a species' gain of Bader electrons overstates what the hole draws from the slab, most of all where its atom is bonded to the surface. A bond here is a distance within about 0.4 Å of the sum of two covalent radii.", "scale": "The calculation gives only differences, so each functional is made to match one measured line of each element, which no shift depends on: Al 2p3/2 at 72.7 eV from the Fermi level in aluminium (as given by Preobrajenski et al., 2021); C 1s at 290.84 eV in CH4 gas (as given by Wang and Chong, 2025); W 4f7/2 at 31.4 eV from the Fermi level in tungsten (as given by the X-Ray Data Booklet).", "known_errors": "Our lab check was on faces of metals, clean and with atoms or small molecules. r²SCAN missed 19 measured shifts of the substrate's own top atoms by 0.07 eV on average, or 20% of their mean size (RPBE by 0.06 eV and PBEsol by 0.06 eV), and by 0.1 at most, and had the right sign in 15 of the 15 of 0.2 eV or more. It missed 34 binding energies by 0.20 eV on average, or 0.05% (RPBE by 0.26 eV and PBEsol by 0.27 eV), and by 0.7 at most. In a change of those from one species or surface to another it missed by 0.29 eV, or 23% of the changes' mean size. That met our own marks. It had no case like this one, with such a species on this sort of substrate, so these values' errors may be larger. The scale of Al is set in a metallic crystal, and carries over to other materials less well. On such scales r²SCAN's binding energies of gases were off from measurements by -0.1 to +0.1 eV for Sn, -1.2 to -0.3 eV for Ti, -1.1 to -0.3 eV for Cr, +0.3 to +0.4 eV for Fe and +0.2 to +0.9 eV for Co (at most 0.3%), and no other element was tested. A distance between such a line and another element's has that error too, and shifts between like compounds should be surer. On the molecules by which we chose the PAW files, r²SCAN's shifts differed on average from those of all-electron PySCF, whose whole core relaxes, by 0.15 eV for Al (6%; 6 molecules; 0.09 eV in the final-state part alone), 0.05 eV for C (1%; 10 molecules; 0.03 eV in the final-state part alone) and 0.07 eV for W (1%; 4 molecules; 0.03 eV in the final-state part alone). In tests on Al, Cu or Ru, a line moved by 0.02 eV on average and 0.07 at most with the holes twice as far apart, at the same coverage (6 holes, in PBEsol); by 0.01 eV on average and 0.02 at most with a finer k-mesh (6 holes, in PBEsol); by 0.04 eV on average and 0.14 at most with a cutoff of 600 eV and exact projectors (6 holes, in r²SCAN). At the top of a tall species the holes' distance moved one by 0.11 eV. No thicker slab of a metal was tested. No shift of a surface species from a free molecule was checked against measurements, and such a one also has the error of the face's vacuum level. The lines are for this coverage, and include the field of the species in the other cells. In three PBEsol tests outside metals, a quarter of the coverage moved a line by 0.14 to 0.37 eV, or 14 to 27% of the species' change to the vacuum level. A line also depends on its structure: bonds 0.02 Å shorter moved one molecule's Hf 4f by 0.22 eV.", "substrate": {"about": "Its own lines are of a hole in a supercell of 64 atoms of the bulk crystal, at the slab's calculated lattice. The scales' crystals have lattices of their own, so even a pure metal's line can differ a little from the one that sets its scale.", "binding_energy_eV": {"W 4f7/2": {"r²SCAN": 31.39, "RPBE": 31.39, "PBEsol": 31.39}}, "clean_face's_work_function_eV": {"r²SCAN": 4.92, "RPBE": 4.68, "PBEsol": 4.92}, "work_function_with_the_species_in_r²SCAN_eV": 3.92}, "lines": [{"line": "Al 2p3/2", "atom": "Al1", "which_is": "Al in AlEt3, bonded to 3 C, and to 3 W of the surface", "atoms_like_it_with_itself": 1, "bond_lengths_ang": {"C": [1.99, 2.0, 2.16], "surface W": [2.63, 2.69, 2.7]}, "height_over_the_clean_face's_outermost_heavy_atom_ang": 2.1, "binding_energy_eV": {"r²SCAN": 72.37, "RPBE": 72.42, "PBEsol": 72.36}, "shifts": [{"from": "free AlEt3's Al bonded to 3 C", "eV": {"r²SCAN": -1.62, "RPBE": -1.74, "PBEsol": -1.6}, "initial-state_part_in_r²SCAN_eV": 1.19, "final-state_part_in_r²SCAN_eV": -2.81}], "in_r²SCAN": {"bader_charge_without_and_with_the_hole_e": [2.14, 1.36], "species'_gain_of_bader_electrons_with_the_hole": 1.41, "correction_for_the_hole's_images_already_included_eV": -0.01}}, {"line": "C 1s", "atom": "C2", "which_is": "C in AlEt3, bonded to 2 H, C and Al, and to W of the surface", "atoms_like_it_with_itself": 2, "bond_lengths_ang": {"H": [1.1, 1.12], "C": [1.53], "Al": [1.99], "surface W": [2.77]}, "height_over_the_clean_face's_outermost_heavy_atom_ang": 2.8, "binding_energy_eV": {"r²SCAN": 283.52, "RPBE": 283.6, "PBEsol": 283.67}, "shifts": [{"from": "free AlEt3's C bonded to 2 H, C and Al", "eV": {"r²SCAN": -0.92, "RPBE": -1.05, "PBEsol": -0.89}, "initial-state_part_in_r²SCAN_eV": 1.7, "final-state_part_in_r²SCAN_eV": -2.62}], "in_r²SCAN": {"bader_charge_without_and_with_the_hole_e": [-0.68, -1.33], "species'_gain_of_bader_electrons_with_the_hole": 0.59, "range_of_the_like_atoms'_initial-state_shifts_from_this_one_eV": [0.0, 0.12], "correction_for_the_hole's_images_already_included_eV": -0.03}}, {"line": "C 1s", "atom": "C3", "which_is": "C in AlEt3, bonded to 2 H, C and Al, and to W of the surface", "atoms_like_it_with_itself": 1, "bond_lengths_ang": {"H": [1.1, 1.12], "C": [1.52], "Al": [2.16], "surface W": [2.44]}, "height_over_the_clean_face's_outermost_heavy_atom_ang": 2.5, "binding_energy_eV": {"r²SCAN": 284.18, "RPBE": 284.22, "PBEsol": 284.29}, "shifts": [{"from": "free AlEt3's C bonded to 2 H, C and Al", "eV": {"r²SCAN": -0.26, "RPBE": -0.43, "PBEsol": -0.27}, "initial-state_part_in_r²SCAN_eV": 2.43, "final-state_part_in_r²SCAN_eV": -2.69}], "in_r²SCAN": {"bader_charge_without_and_with_the_hole_e": [-0.56, -1.27], "species'_gain_of_bader_electrons_with_the_hole": 0.57, "correction_for_the_hole's_images_already_included_eV": -0.01}}, {"line": "C 1s", "atom": "C4", "which_is": "C in AlEt3, bonded to 3 H and C", "atoms_like_it_with_itself": 2, "bond_lengths_ang": {"H": [1.09, 1.09, 1.1], "C": [1.53]}, "height_over_the_clean_face's_outermost_heavy_atom_ang": 3.6, "binding_energy_eV": {"r²SCAN": 284.63, "RPBE": 284.68, "PBEsol": 284.63}, "shifts": [{"from": "free AlEt3's C bonded to 3 H and C", "eV": {"r²SCAN": -0.8, "RPBE": -0.94, "PBEsol": -0.82}, "initial-state_part_in_r²SCAN_eV": 1.24, "final-state_part_in_r²SCAN_eV": -2.04}], "in_r²SCAN": {"bader_charge_without_and_with_the_hole_e": [0.03, -1.09], "species'_gain_of_bader_electrons_with_the_hole": 0.49, "range_of_the_like_atoms'_initial-state_shifts_from_this_one_eV": [0.0, 0.12], "correction_for_the_hole's_images_already_included_eV": -0.08}}, {"line": "C 1s", "atom": "C5", "which_is": "C in AlEt3, bonded to 3 H and C", "atoms_like_it_with_itself": 1, "bond_lengths_ang": {"H": [1.09, 1.1, 1.12], "C": [1.52]}, "height_over_the_clean_face's_outermost_heavy_atom_ang": 2.9, "binding_energy_eV": {"r²SCAN": 284.64, "RPBE": 284.63, "PBEsol": 284.61}, "shifts": [{"from": "free AlEt3's C bonded to 3 H and C", "eV": {"r²SCAN": -0.79, "RPBE": -0.99, "PBEsol": -0.84}, "initial-state_part_in_r²SCAN_eV": 1.88, "final-state_part_in_r²SCAN_eV": -2.67}], "in_r²SCAN": {"bader_charge_without_and_with_the_hole_e": [-0.01, -1.11], "species'_gain_of_bader_electrons_with_the_hole": 0.51, "correction_for_the_hole's_images_already_included_eV": -0.02}}, {"line": "W 4f7/2", "atom": "W6", "which_is": "surface W bonded to H and 10 W, and to C and Al of the species", "atoms_like_it_with_itself": 1, "bond_lengths_ang": {"H": [2.15], "W": "2.73 to 3.26", "species C": [2.65], "species Al": [2.69]}, "height_over_the_clean_face's_outermost_heavy_atom_ang": 0.1, "binding_energy_eV": {"r²SCAN": 31.24, "RPBE": 31.25, "PBEsol": 31.26}, "shifts": [{"from": "the substrate's own line", "eV": {"r²SCAN": -0.15, "RPBE": -0.14, "PBEsol": -0.13}, "initial-state_part_in_r²SCAN_eV": 0.0, "final-state_part_in_r²SCAN_eV": -0.15}], "in_r²SCAN": {"bader_charge_without_and_with_the_hole_e": [0.02, -0.61], "correction_for_the_hole's_images_already_included_eV": 0.0}}, {"line": "W 4f7/2", "atom": "W7", "which_is": "surface W bonded to 10 W, and to C and Al of the species", "atoms_like_it_with_itself": 2, "bond_lengths_ang": {"W": "2.73 to 3.20", "species C": [2.44], "species Al": [2.63]}, "height_over_the_clean_face's_outermost_heavy_atom_ang": 0.1, "binding_energy_eV": {"r²SCAN": 31.11, "RPBE": 31.12, "PBEsol": 31.13}, "shifts": [{"from": "the substrate's own line", "eV": {"r²SCAN": -0.28, "RPBE": -0.27, "PBEsol": -0.26}, "initial-state_part_in_r²SCAN_eV": -0.14, "final-state_part_in_r²SCAN_eV": -0.14}], "in_r²SCAN": {"bader_charge_without_and_with_the_hole_e": [-0.08, -0.7], "range_of_the_like_atoms'_initial-state_shifts_from_this_one_eV": [0.0, 0.13], "correction_for_the_hole's_images_already_included_eV": 0.0}}], "agreement_of_the_functionals": {"shifts_whose_sign_they_agree_on": 7, "shifts_whose_sign_they_disagree_on": 0, "their_mean_span": "0.12 eV, or 17% of the shifts' mean size"}, "clean_face's_top_atoms'_binding_energies_in_r²SCAN_eV": ["W bonded to 10 W, 0.0 Å deep: 31.16", "W bonded to 14 W, 2.2 Å deep: 31.40"], "structure": {"about": "In Å, with z along the outward normal. The atoms with lines are numbered, and the rest of the species and the slab's nearest atoms follow.", "cell_ang": [[10.951, 0.0, 0.0], [-3.65, 10.325, 0.0], [0.0, 0.0, 22.0]], "atoms": ["Al1 0.00 0.00 0.00", "C2 -1.64 -0.90 0.70", "C3 1.73 -1.25 0.35", "C4 -2.51 0.07 1.51", "C5 1.65 -2.71 0.74", "W6 0.42 1.70 -2.05", "W7 1.35 -0.95 -2.05", "H -3.44 -0.41 1.85", "H -1.99 0.44 2.40", "H -2.80 0.94 0.91", "H -2.31 -1.42 -0.02", "H -1.29 -1.74 1.31", "C 1.75 2.03 1.35", "C 0.43 1.87 0.60", "H 2.59 1.65 0.77", "H 1.96 3.08 1.58", "H 1.73 1.48 2.30", "H -0.44 2.13 1.22", "H 0.38 2.71 -0.15", "H 0.65 -3.13 0.66", "H 2.34 -3.34 0.12", "H 2.02 -2.90 1.76", "H 2.77 -0.90 0.34", "H 1.38 -0.68 1.25", "W 2.23 -3.53 -2.11", "W -1.47 -0.97 -2.06", "W -0.52 4.26 -2.15", "W 1.31 2.95 -4.30", "W 4.07 -0.92 -2.14", "W 2.21 0.37 -4.29", "W 0.39 -2.22 -4.29", "W 3.16 1.67 -2.15", "W -0.50 0.35 -4.27", "W -2.35 1.66 -2.15", "W 6.76 -0.94 -2.15", "W -0.53 -3.54 -2.16", "W 3.12 -2.21 -4.29", "W 2.23 4.25 -2.15", "W 7.69 -3.52 -2.14", "W -1.42 2.93 -4.29", "W 4.96 -3.50 -2.13"]}, "run_times": ["the ground state of a slab in VASP, in PBEsol and then RPBE and then r²SCAN (86 atoms): 3,649 s on 16 vCPUs (AMD EPYC).", "a core hole of a slab in VASP, in PBEsol and then RPBE and then r²SCAN, 7 runs (86 atoms): 4,272 to 10,981 s each on 16 vCPUs (AMD EPYC, Intel Xeon)."]}